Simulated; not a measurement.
{"material": "amorphous Hf₀.₉Ga₀.₁O₁.₄₂N₀.₃₅ on GaP", "family": "amorphous insulators on silicon, germanium and other cubic channels", "design": {"channel": "GaP", "host": "Hf", "guest": "Ga", "share": 0.1, "nitrogen": 0.2}, "what": "one cell of amorphous Hf₀.₉Ga₀.₁O₁.₄₂N₀.₃₅", "formula": "Ga4Hf35N14O55", "method": "Quenched from the melt with the learned potential PET-MAD, which also gave the vibrations, and relaxed with its cell in r²SCAN (our DFT code). The gap with vibrations is from one snapshot, so its difference from the gap at rest is noisy. A gap is at Γ. It passes over one filled level for every 20 anions, and up to as many empty ones that are spread over fewer than ten atoms. The optical permittivity is from r²SCAN in VASP.", "check_against_measurements": {"summary": "This method failed its check, against internal photoemission from one group on 12 channels and photoemission from seven groups on silicon. Between channels, a change in the insulator's conduction edge over the channel's valence edge was 0.68 eV off (root mean square), where 0.5 was allowed and predicting no change gives 0.70. A change of insulator was 0.69 eV off for electrons, against 0.64, and 0.87 for holes, against 0.92. Without silica, both were about twice as far off as predicting no change. Against internal photoemission, the conduction edges of insulators other than silica lay 0.5 eV too low on silicon, on average, and 0.5 eV too high on germanium. Barriers for holes were 0.7 eV too high on average, and Al₂O₃'s and HfO₂'s on silicon 0.9 to 2.3 eV too high. Nine of the alloy channels weren't compared, SiGe among them. The channel's gap, which the barrier for electrons subtracts, is unchecked, as are the density, the permittivity and the bonds.", "properties": {}}, "caveats": ["By our own rule, a cell is partly crystallised if its cations' strongest Bragg peak is over half a perfect crystal's. Glassy ones have 0.15 to 0.4 of it, and some lie between.", "The hybrid's gaps of these glasses can miss those of real films by about 2 eV either way. Silica's is 9.9 eV against a measured 8.9 (Afanas'ev and Stesmans, 2000)."], "quench_ps": 13.8, "partly_crystallised": false, "density_g_cm3": 9.017, "optical_permittivity_zz": 4.715, "gap_ev": {"r2scan": 3.596, "hse06": 4.492, "dielectric_dependent_pbe0": 4.919, "dielectric_dependent_pbe0_with_vibrations": 4.615}, "cations": {"Ga": {"anions_around": 4.0, "median_bond_angstrom": 1.928}, "Hf": {"anions_around": 6.286, "median_bond_angstrom": 2.13}}, "largest_force_left_ev_angstrom": 0.035, "structure_from_learned_potential": {"lattice_angstrom": [[11.201, 0.0, 0.0], [0.0, 11.201, 0.0], [0.0, 0.0, 11.201]], "sites_fractional": [["Hf", 0.8349, 0.2327, 0.4452], ["Ga", 0.8235, 0.7889, 0.8205], ["Hf", 0.7271, 0.9847, 0.3248], ["O", 0.2348, 0.2682, 0.4005], ["Hf", 0.8912, 0.3862, 0.7007], ["O", 0.4846, 0.2788, 0.4148], ["Hf", 0.72, 0.4678, 0.9768], ["Hf", 0.5025, 0.6732, 0.0281], ["N", 0.4234, 0.8309, 0.4461], ["O", 0.3219, 0.3734, 0.9291], ["O", 0.019, 0.0123, 0.8859], ["Hf", 0.6784, 0.2094, 0.1281], ["O", 0.4643, 0.7211, 0.7083], ["O", 0.3166, 0.1229, 0.9225], ["O", 0.8864, 0.5311, 0.0785], ["O", 0.6816, 0.273, 0.5449], ["Hf", 0.6111, 0.6066, 0.7014], ["O", 0.4153, 0.8271, 0.1299], ["Ga", 0.5508, 0.4562, 0.1901], ["Hf", 0.0542, 0.8783, 0.0187], ["Ga", 0.5741, 0.7566, 0.4402], ["Hf", 0.0663, 0.6818, 0.2366], ["O", 0.7503, 0.0722, 0.4894], ["N", 0.17, 0.0521, 0.6612], ["Hf", 0.7934, 0.6985, 0.1043], ["N", 0.1917, 0.7869, 0.6551], ["N", 0.2589, 0.3012, 0.6687], ["Hf", 0.9678, 0.1832, 0.1988], ["Hf", 0.1669, 0.4259, 0.3345], ["O", 0.6061, 0.0408, 0.6703], ["O", 0.0219, 0.7004, 0.0599], ["O", 0.4913, 0.4724, 0.6148], ["N", 0.6505, 0.5757, 0.1142], ["O", 0.7248, 0.8474, 0.4764], ["O", 0.546, 0.0524, 0.3643], ["Hf", 0.1686, 0.4024, 0.8012], ["O", 0.1444, 0.8394, 0.1845], ["Hf", 0.6559, 0.1475, 0.8247], ["O", 0.3917, 0.0979, 0.5666], ["Hf", 0.9762, 0.5872, 0.9093], ["Hf", 0.4426, 0.2504, 0.9595], ["O", 0.2723, 0.3487, 0.1932], ["N", 0.2172, 0.0081, 0.4183], ["O", 0.8936, 0.9186, 0.3322], ["N", 0.543, 0.0317, 0.9358], ["Hf", 0.4485, 0.9145, 0.283], ["Hf", 0.1419, 0.1591, 0.5102], ["O", 0.4245, 0.5456, 0.1303], ["O", 0.3242, 0.6314, 0.9521], ["O", 0.0492, 0.0321, 0.1507], ["O", 0.4899, 0.2195, 0.7832], ["Hf", 0.5496, 0.8879, 0.7809], ["O", 0.7595, 0.3655, 0.1411], ["O", 0.74, 0.4782, 0.6615], ["O", 0.6461, 0.7922, 0.031], ["O", 0.9857, 0.2476, 0.0391], ["O", 0.6372, 0.6251, 0.5104], ["O", 0.4483, 0.8133, 0.9101], ["N", 0.8641, 0.6675, 0.274], ["O", 0.1977, 0.5646, 0.2131], ["O", 0.3737, 0.0607, 0.1786], ["Hf", 0.8754, 0.4755, 0.2555], ["O", 0.7826, 0.4044, 0.3923], ["O", 0.0254, 0.5375, 0.355], ["Hf", 0.3112, 0.7318, 0.8005], ["Hf", 0.3754, 0.9608, 0.0037], ["Hf", 0.8845, 0.7564, 0.4318], ["N", 0.7989, 0.1643, 0.2694], ["O", 0.9454, 0.6638, 0.564], ["O", 0.1181, 0.486, 0.9619], ["O", 0.9373, 0.9227, 0.6126], ["O", 0.8639, 0.4311, 0.8753], ["O", 0.0647, 0.7808, 0.392], ["Hf", 0.0788, 0.9517, 0.3166], ["Hf", 0.6153, 0.4391, 0.4828], ["Hf", 0.2703, 0.4926, 0.061], ["Hf", 0.3026, 0.9196, 0.5569], ["O", 0.2211, 0.8752, 0.9277], ["N", 0.9924, 0.7714, 0.84], ["O", 0.2632, 0.5582, 0.7248], ["O", 0.6284, 0.3015, 0.9459], ["N", 0.0315, 0.5115, 0.7297], ["N", 0.6943, 0.7755, 0.7063], ["O", 0.6122, 0.8327, 0.2874], ["O", 0.5812, 0.564, 0.882], ["O", 0.221, 0.5091, 0.4939], ["Hf", 0.713, 0.9545, 0.0079], ["Hf", 0.7644, 0.9428, 0.6293], ["Ga", 0.3319, 0.4418, 0.6086], ["Hf", 0.1117, 0.6217, 0.6027], ["N", 0.5059, 0.285, 0.1487], ["O", 0.5378, 0.4959, 0.3423], ["O", 0.8127, 0.2183, 0.7625], ["O", 0.0089, 0.1258, 0.3852], ["N", 0.7516, 0.9588, 0.8247], ["O", 0.8657, 0.8732, 0.0663], ["Hf", 0.3208, 0.137, 0.7307], ["Hf", 0.9405, 0.1712, 0.8925], ["O", 0.6503, 0.0258, 0.162], ["O", 0.9658, 0.284, 0.556], ["Hf", 0.38, 0.2238, 0.2738], ["O", 0.3826, 0.9421, 0.7298], ["Hf", 0.5547, 0.1447, 0.5143], ["Hf", 0.0682, 0.9097, 0.7312], ["O", 0.0109, 0.3423, 0.2698], ["O", 0.7999, 0.6519, 0.92], ["O", 0.7764, 0.1349, 0.9888], ["O", 0.0404, 0.2791, 0.7952]]}, "structure_after_r2scan": {"lattice_angstrom": [[11.134, -0.027, -0.047], [-0.027, 11.156, -0.117], [-0.047, -0.117, 11.273]], "sites_fractional": [["Hf", 0.8374, 0.2328, 0.4449], ["Ga", 0.8234, 0.7874, 0.8185], ["Hf", 0.7255, 0.9835, 0.3253], ["O", 0.2359, 0.2703, 0.3965], ["Hf", 0.8889, 0.3834, 0.7022], ["O", 0.4864, 0.2793, 0.4154], ["Hf", 0.719, 0.4685, 0.9762], ["Hf", 0.5023, 0.6745, 0.0263], ["N", 0.422, 0.8271, 0.4454], ["O", 0.3201, 0.3694, 0.9275], ["O", 0.0206, 0.0144, 0.8886], ["Hf", 0.6785, 0.2101, 0.1292], ["O", 0.4632, 0.7197, 0.7093], ["O", 0.3137, 0.1196, 0.922], ["O", 0.8836, 0.5299, 0.0791], ["O", 0.6843, 0.2746, 0.5451], ["Hf", 0.6098, 0.6047, 0.7014], ["O", 0.4167, 0.8257, 0.128], ["Ga", 0.5517, 0.4574, 0.1872], ["Hf", 0.0529, 0.8791, 0.019], ["Ga", 0.5734, 0.7521, 0.4382], ["Hf", 0.0679, 0.6844, 0.2364], ["O", 0.7523, 0.0725, 0.4902], ["N", 0.1677, 0.0513, 0.6587], ["Hf", 0.7959, 0.701, 0.1038], ["N", 0.1905, 0.7844, 0.6555], ["N", 0.254, 0.2971, 0.6609], ["Hf", 0.9684, 0.1832, 0.2004], ["Hf", 0.1679, 0.428, 0.3306], ["O", 0.6067, 0.0431, 0.6701], ["O", 0.0144, 0.7022, 0.063], ["O", 0.491, 0.4699, 0.6123], ["N", 0.65, 0.5785, 0.1123], ["O", 0.7234, 0.8463, 0.4771], ["O", 0.5449, 0.0499, 0.3663], ["Hf", 0.1709, 0.4026, 0.7998], ["O", 0.1462, 0.8408, 0.1845], ["Hf", 0.6552, 0.1497, 0.8256], ["O", 0.3923, 0.0976, 0.5683], ["Hf", 0.9757, 0.5858, 0.9095], ["Hf", 0.4413, 0.2469, 0.9616], ["O", 0.2727, 0.3485, 0.191], ["N", 0.2221, 0.0113, 0.417], ["O", 0.893, 0.9199, 0.3344], ["N", 0.5417, 0.0357, 0.9366], ["Hf", 0.444, 0.9121, 0.2843], ["Hf", 0.1449, 0.1678, 0.5153], ["O", 0.4252, 0.5474, 0.1282], ["O", 0.3247, 0.6296, 0.9502], ["O", 0.0514, 0.033, 0.1515], ["O", 0.4873, 0.2207, 0.7855], ["Hf", 0.5485, 0.887, 0.779], ["O", 0.756, 0.3681, 0.1467], ["O", 0.741, 0.4787, 0.6639], ["O", 0.6475, 0.7937, 0.0286], ["O", 0.9884, 0.2496, 0.0441], ["O", 0.6372, 0.6229, 0.511], ["O", 0.4482, 0.8152, 0.9086], ["N", 0.8645, 0.6691, 0.2743], ["O", 0.1961, 0.5647, 0.2092], ["O", 0.3723, 0.0596, 0.178], ["Hf", 0.8741, 0.4771, 0.2572], ["O", 0.7856, 0.4056, 0.3947], ["O", 0.0292, 0.5434, 0.3553], ["Hf", 0.3101, 0.7302, 0.801], ["Hf", 0.3751, 0.9604, 0.005], ["Hf", 0.8864, 0.7584, 0.4339], ["N", 0.7984, 0.1648, 0.2709], ["O", 0.9455, 0.6628, 0.5632], ["O", 0.1188, 0.4885, 0.9598], ["O", 0.9369, 0.9181, 0.6144], ["O", 0.8636, 0.4276, 0.876], ["O", 0.0668, 0.7855, 0.392], ["Hf", 0.0803, 0.9553, 0.3174], ["Hf", 0.6152, 0.4378, 0.4793], ["Hf", 0.2711, 0.4909, 0.0602], ["Hf", 0.3009, 0.917, 0.5531], ["O", 0.2205, 0.8737, 0.9256], ["N", 0.9924, 0.7721, 0.8438], ["O", 0.2636, 0.5552, 0.7228], ["O", 0.6274, 0.3011, 0.9478], ["N", 0.0304, 0.5103, 0.7307], ["N", 0.6929, 0.7742, 0.7051], ["O", 0.6095, 0.8305, 0.2875], ["O", 0.5813, 0.5627, 0.8809], ["O", 0.2221, 0.5075, 0.4924], ["Hf", 0.7129, 0.9565, 0.008], ["Hf", 0.7639, 0.9441, 0.63], ["Ga", 0.3311, 0.4375, 0.6045], ["Hf", 0.1106, 0.6179, 0.6022], ["N", 0.5044, 0.2856, 0.1481], ["O", 0.5397, 0.4968, 0.3391], ["O", 0.8141, 0.2141, 0.7636], ["O", 0.0121, 0.129, 0.3844], ["N", 0.7494, 0.9571, 0.8247], ["O", 0.8664, 0.8788, 0.0673], ["Hf", 0.3198, 0.1336, 0.7319], ["Hf", 0.9434, 0.1738, 0.8959], ["O", 0.65, 0.0264, 0.1624], ["O", 0.9707, 0.2824, 0.5587], ["Hf", 0.3788, 0.2239, 0.2741], ["O", 0.3827, 0.942, 0.7255], ["Hf", 0.5553, 0.1449, 0.5155], ["Hf", 0.0697, 0.9096, 0.7332], ["O", 0.0097, 0.3447, 0.2731], ["O", 0.7997, 0.6512, 0.9193], ["O", 0.7777, 0.1369, 0.9897], ["O", 0.0437, 0.2778, 0.7984]]}, "run_times": ["r²SCAN and HSE06 on the channel's crystal in our DFT code (8 atoms): 15 s on 16 vCPUs (AMD EPYC).", "melt, quench and vibrations of the glass with PET-MAD, 6 runs (108 atoms): 1,229 to 2,431 s each on 4 vCPUs (AMD EPYC, Intel Xeon).", "r²SCAN relaxation of the glass in our DFT code, 6 runs (108 atoms): 190 to 1,023 s each on 16 vCPUs (AMD EPYC, Intel Xeon).", "levels of the glass in our DFT code, once with HSE06 and twice with dielectric-dependent PBE0, 6 runs (108 atoms): 527 to 1,532 s each on 16 vCPUs (AMD EPYC, Intel Xeon).", "melt and quench of the insulator on the channel with PET-MAD, 10 runs (218 atoms): 523 to 1,389 s each on 16 vCPUs (AMD EPYC, Intel Xeon).", "r²SCAN relaxation of the stack in our DFT code, 10 runs (218 atoms): 159 to 808 s each on 16 vCPUs (Intel Xeon)."]}